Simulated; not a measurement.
{"formula": "ZrTi2Ni2Pd2As4", "space_group": "Pm", "property": "plasma frequency and Fermi velocity", "method": {"name": "r²SCAN", "program": "The DFT code and BoltzTraP2 26.3.1", "known_error": "In our tests on 28 metals, its plasma frequencies missed the measured ones by 13% in the median and were mostly too high, most of all in the magnets Fe and FeSn, at 1.7 and 2.6 times the measured."}, "notes": ["BoltzTraP2 interpolated the bands from 819 irreducible k-points. The sums over the Fermi surface are at 300 K, without spin–orbit coupling. The plasma frequency is Drude's, unscreened. All electrons are taken to have one mean free path λ, which isn't calculated. Correlations that make electrons heavier are left out."], "caution": "Some of these results are doubtful; see the notes after them.", "structure": {"cell": {"a": 6.439, "b": 3.801, "c": 7.254, "beta": 90.36}, "sites": [["Zr", "1a", 0, 0, 0], ["Ti", "1a", 0.4931, 0, 0.8487], ["Ti", "1b", 0.5549, 0.5, 0.4789], ["Ni", "1a", 0.4107, 0, 0.2279], ["Ni", "1a", 0.8869, 0, 0.6231], ["Pd", "1b", 0.1792, 0.5, 0.7289], ["Pd", "1b", 0.6702, 0.5, 0.1083], ["As", "1a", 0.279, 0, 0.5283], ["As", "1a", 0.794, 0, 0.3172], ["As", "1b", 0.2819, 0.5, 0.073], ["As", "1b", 0.7731, 0.5, 0.7786]], "relaxed_in": "r²SCAN", "starting_structure": "a calculated one from the Open Quantum Materials Database"}, "values": {"plasma_frequency_eV": 1.08, "rms_fermi_velocity_1e5_m_per_s": 1.77, "resistivity_times_mean_free_path_1e-16_ohm_m2": 82.1, "lowest_plasma_frequency_eV": 0.89, "highest_plasma_frequency_eV": 1.19, "resistivity_times_mean_free_path_along_best_axis_1e-16_ohm_m2": 69.6, "resistivity_times_mean_free_path_along_worst_axis_1e-16_ohm_m2": 123}, "ground_state": {"method": "r²SCAN", "program": "dft", "energy_above_hull_meV_per_atom": 42, "magnetic_order": "none"}, "notes_on_the_results": {"notes": ["The plasma frequency is 1.19 eV at 15° from [10−1], 1.14 along b and 0.89 at 22° from [101], with a root mean square of 1.08. On their own k-mesh, these sums have 0.23 states per eV and atom at the Fermi level.", "The resistivity times λ is 69.6 × 10⁻¹⁶ Ω m² along b, 71.3 at 15° from [10−1] and 123 at 22° from [101], with a harmonic mean of 82.1.", "In this method it has few carriers, whose number rests on a slight overlap of the bands, so these figures are only rough."]}, "run_times": {"this_property": ["r²SCAN single point with band energies, 5 runs (11 atoms, 240 k-points): from 20 s to 73 s (both of those: bands at 320 k-points) on 16 vCPUs, summing to 3.3 min.", "BoltzTraP2, band interpolation and Boltzmann transport, 3 runs (11 atoms, 5 bands): from 3 s (124 irreducible k-points) to 6 s (819 irreducible k-points) on 4 vCPUs (AMD EPYC), summing to 13 s.", "Together these used 53 vCPU-minutes."]}}